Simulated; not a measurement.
{"formula": "Ba2CrAmO6", "space_group": "Fm-3m", "property": "refractive index and optical absorption", "method": {"name": "r²SCAN+U by independent particles, moved to HSE06's gap, without excitons, local fields, phonons or spin–orbit coupling", "program": "dft", "known_error": "We have no test on magnets, and in our tests on 54 other crystals with direct gaps over 1.2 eV, it missed the refractive index measured below the gap by 3% on average."}, "notes": ["Spin–orbit coupling, which is left out, splits a partly filled f shell, and may change the gap and this spectrum markedly.", "The onsets share the error of HSE06's gap. We have no test on such magnets, and in our tests on four magnetic dioxides of actinides HSE06 missed the measured gap by 0.3 eV on average.", "The remaining notes are on the crystal's structure and ground state.", "Nearly all the compounds of Am from which the hull is built are copies of like elements' compounds, so a missing competing phase is likelier than usual.", "A partly filled 5f shell has several states in r²SCAN, and a calculation can end in one that is up to 0.1 eV per atom above the lowest, with another gap and another ranking of the magnetic orders. In our tests against measurement, r²SCAN bound trivalent americium too weakly, by about 0.8 eV for each Am atom, and tetravalent by 0.4. So it can make americium divalent where it really isn't.", "The ground state's moments on americium are the spins alone, without the orbital moments that spin–orbit coupling brings. In trivalent americium, the usual kind, the orbital moment cancels the spin, so americium may really have no moment.", "r²SCAN puts the filled 5f levels of americium too high and the empty ones too low, so the real gap may be much wider than r²SCAN's, as it was by 1.5 to 2 eV in our tests of three dioxides.", "r²SCAN+U can choose the wrong magnetic order, or give one to a crystal that really has none."], "caution": "Some of these results are doubtful; see the notes after them.", "structure": {"cell": {"a": 8.27}, "sites": [["Ba", "8c", 0.25, 0.25, 0.25], ["Cr", "4a", 0, 0, 0], ["Am", "4b", 0.5, 0.5, 0.5], ["O", "24e", 0.2435, 0, 0]], "relaxed_in": "r²SCAN+U (U = 1 eV on Cr)", "starting_structure": "a guess, made by putting other elements into another crystal's structure, with its cell estimated from like compounds, by learned potentials and a fit to DFT's volumes"}, "values": {"refractive_index_at_long_wavelengths": 2.27, "electronic_permittivity": 5.14, "refractive_index_at_589_nm": 2.4, "abbe_number": null, "onset_of_direct_absorption_at_1_per_μm_eV": 2.56, "onset_above_band_gap_eV": 0.57, "onset_of_direct_absorption_at_10_per_μm_eV": 2.97, "direct_absorption_at_589_nm_per_μm": 0, "efficiency_of_an_ideal_solar_cell_0.5_μm_thick_by_direct_absorption_percent": 8.6}, "ground_state": {"method": "r²SCAN+U", "program": "dft", "energy_above_hull_meV_per_atom": 24, "magnetic_order": "ferrimagnetic"}, "notes_on_the_results": {"notes": ["Every transition is moved up by 1.38 eV, which makes the least direct gap 2.37 eV, as in HSE06. The band gap in HSE06 is 1.99 eV, and without a phonon or the flip of a spin nothing is absorbed between the two.", "The transition across r²SCAN+U's least direct gap, at L, is forbidden or nearly so: its Kane energy 2|p|²/m is under 0.01 eV. The first transition at that point whose mean Kane energy is 1 eV or more lies 2.71 eV higher.", "Up to 9 eV, the mean ε₂, smoothed by 0.1 eV, has 5 peaks, of which the lowest in energy and the most prominent are 1.7 at 3.0 eV, 2.8 at 3.7 eV, 5.3 at 5.1 eV and 6.1 at 6.4 eV.", "The index rises by 0.2045 from 656 to 486 nm, for an Abbe number of 6.9, which doesn't count, since the crystal absorbs at or near those wavelengths.", "Sunlight (AM1.5G) offers 14.7 mA/cm² above the band gap of 1.99 eV, of which a film 500 nm thick on a mirror, with no reflection at its front, absorbs 5.6 by direct transitions. With only the radiative loss of a perfect absorber with that gap, a film's efficiency would be 8.6%. That is as uncertain as the absorption near the edge.", "The shift exceeds the gap that it corrects, so the strength of the absorption near the edge is uncertain. Where that absorption is strong, the index is uncertain too, even at long wavelengths. In a magnet one shift for all transitions is crude, and those within an ion's own shell, which colour many such crystals, are missing. With Am, spin–orbit coupling could lower the edge by anything from almost nothing to about 1.2 eV, and no value from this spectrum is corrected for that. If p, d or f levels of Am form a band edge, spin–orbit coupling mixes them, which can brighten a weak or forbidden transition, though not one that parity forbids. r²SCAN+U misplaces the f levels of Am, so the transitions from or to them are unreliable."]}, "run_times": {"this_property": ["HSE06 single point with band energies, 2 runs (10 atoms, 4×4×4 k-mesh, bands at 1 k-point, spin-polarised): 44 to 56 s each on 16 vCPUs (Intel Xeon).", "PBEsol+U single point, 2 runs (10 atoms, 16 k-points, spin-polarised): 7 to 8 s each on 4 vCPUs (Intel Xeon).", "PBEsol+U search for the lowest filling of the orbitals (10 atoms, 16 k-points, spin-polarised, light settings): 13 s on 4 vCPUs (Intel Xeon).", "r²SCAN+U single point with independent-particle optics, 2 runs (10 atoms, 7×7×7 k-mesh, spin-polarised): 52 s (1 k-point for the optics, 41 empty bands) and 6.6 min (58 empty bands, k·p interpolation between the k-points) on 4 vCPUs (Intel Xeon).", "Together these used 58 vCPU-minutes."]}}